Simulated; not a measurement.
{"formula": "Ca3MgSi2O8", "space_group": "P2_1/c", "property": "refractive index and optical absorption", "method": {"name": "r²SCAN by independent particles, moved to HSE06's gap, without excitons, local fields, phonons or spin–orbit coupling", "program": "dft", "known_error": "In our tests on 54 crystals with direct gaps over 1.2 eV, it missed the refractive index measured below the gap by 3% on average, while Abbe numbers were about a quarter too high, and absorption near the edge was often only half the measured."}, "notes": ["The onsets share the error of HSE06's gap. In our tests on 19 crystals other than halides to which it gave over 6 eV, HSE06 missed the measured gap, mostly an edge of absorption, by 0.65 eV on average, and was usually too narrow.", "The remaining notes are on the crystal's structure and ground state.", "The gap in r²SCAN is typically 20 to 30% too narrow, by our tests."], "values": {"refractive_index_at_long_wavelengths": 1.71, "electronic_permittivity": 2.93, "refractive_index_at_589_nm": 1.73, "refractive_index_at_589_nm_by_polarisation": {"at 13° from a": 1.72, "along b": 1.73, "at 16° from c": 1.74}, "birefringence_at_long_wavelengths": 0.017, "birefringence_at_589_nm": 0.018, "abbe_number": 62, "onset_of_direct_absorption_at_1_per_μm_eV": 7.24, "onset_above_band_gap_eV": 0.43, "onset_of_direct_absorption_at_10_per_μm_eV": 7.8, "direct_absorption_at_589_nm_per_μm": 0, "efficiency_of_an_ideal_solar_cell_0.5_μm_thick_by_direct_absorption_percent": 0.0}, "measured": ["The measured refractive index is 1.723, for visible light polarised along b (quoted by Fleischer et al., U.S. Geological Survey Bulletin 1627, 1984). In this crystal's measurements, a, b and c should be those of about 9.33, 5.29 and 13.25 Å. They haven't been renamed to suit the calculated cell, which may name its axes otherwise, as may the papers.", "An index that is measured with visible or near-infrared light lies above its long-wavelength limit, and the more so the nearer the light is to the gap.", "Measured: refractive index 1.711 (merwinite, at 589 nm).", "Measured: refractive index 1.7 (merwinite, at 589 nm).", "Measured: refractive index 1.712 (merwinite, at 589 nm).", "Measured: size of the birefringence 0.016 (merwinite).", "Measured: size of the birefringence 0.01 (merwinite, at 589 nm)."], "structure": {"cell": {"a": 9.345, "b": 5.294, "c": 13.258, "beta": 92.33}, "sites": [["Ca", "4e", 0.0738, 0.2286, 0.4204], ["Ca", "4e", 0.2195, 0.6766, 0.2577], ["Ca", "4e", 0.424, 0.2391, 0.0979], ["Mg", "4e", 0.2539, 0.7416, 0.5048], ["Si", "4e", 0.0938, 0.2263, 0.1418], ["Si", "4e", 0.3973, 0.2281, 0.3679], ["O", "4e", 0.0588, 0.7025, 0.4235], ["O", "4e", 0.067, 0.1902, 0.7559], ["O", "4e", 0.1747, 0.0415, 0.5842], ["O", "4e", 0.1866, 0.5286, 0.6278], ["O", "4e", 0.3022, 0.086, 0.938], ["O", "4e", 0.3232, 0.5519, 0.8747], ["O", "4e", 0.402, 0.1373, 0.7592], ["O", "4e", 0.447, 0.7121, 0.0725]], "relaxed_in": "r²SCAN", "starting_structure": "a measured one from the Crystallography Open Database"}, "ground_state": {"method": "r²SCAN", "program": "dft", "energy_above_hull_meV_per_atom": 17, "magnetic_order": "none"}, "notes_on_the_results": {"notes": ["Every transition is moved up by 0.99 eV, which makes the least direct gap 6.85 eV, as in HSE06. The band gap in HSE06 is 6.81 eV, and without phonons nothing is absorbed between the two.", "The transition across r²SCAN's least direct gap, at Γ, is weak: its Kane energy 2|p|²/m is 0.25 eV, as a mean over polarisations. That is summed over the 2 transitions within about 0.03 eV of the lowest. The first transition at that point whose mean Kane energy is 1 eV or more lies 0.45 eV higher.", "Direct absorption that is under 1 per μm, but can still matter in a thick piece, begins at the least direct gap of 6.85 eV.", "Some polarisation reaches 1 per μm at 7.12 eV, and at 7.45 eV all of them do, a spread of 0.33 eV. The first polarisation lies nearly perpendicular to the bc plane and the last perpendicular to the ab plane, 80° apart.", "Up to 14 eV, the mean ε₂, smoothed, has a peak of 4.3 at 9.7 eV."]}, "run_times": {"this_property": ["HSE06 single point with band energies (56 atoms, 8 k-points, bands at 5 k-points): 51 s on 32 vCPUs (AMD EPYC).", "r²SCAN single point with independent-particle optics, 2 runs (56 atoms, 30 k-points): 40 s (1 k-point for the optics, 165 empty bands) and 23 min (219 empty bands) on 16 vCPUs (AMD EPYC).", "Together these used 6.7 vCPU-hours."]}}